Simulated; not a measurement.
{"series": "A molecule breaks one of its bonds on a bare surface (the surface: bare α-Al₂O₃(0001))", "what_changes": "the etchant", "about": "These values are gathered from the members' own records, and the series may have further members that aren't given here. A pair of members is compared in the methods that have both. The methods disagree on it if two put it in opposite orders, each by more than any stated margin, and it's otherwise too close to tell if one is within that margin. Signs are counted likewise. A percentage is null where the mean size is within the margin. Agreement between methods doesn't show that they're right.", "quantities": [{"quantity": "the barrier from the lowest earlier minimum on the surface to the saddle, in eV", "methods_and_checks": ["Plane-wave PAW DFT on slabs in the DFT code, with no zero-point terms. A learned potential proposed the structures, r²SCAN+rVV10 converged them, and any other method is a single point on those. This sort of step hasn't been checked against measurements. Where 17 saddles from the same search were set against experiments, mostly for small molecules on silicon and metals, r²SCAN+rVV10's energy from the gas was off by 0.38 eV on average (70% of their mean size), and too low in 16. RPBE has no dispersion term, so can put a state that dispersion binds, as it does a large adsorbed molecule, far too high. The methods' agreement is therefore also counted without it."], "members": [{"member": "CCl₄", "note": "Its path leads to CCl₃ (near the surface, with no covalent bond to it) + Cl (on 1 Al), in a form 2.31 eV above the lowest product found in r²SCAN+rVV10 (one with other fragments). The barrier to that one wasn't calculated.", "r²SCAN+rVV10": 0.33, "HSE06-D3(BJ)": 0.46, "rev-vdW-DF2": 0.35, "RPBE": 0.42}, {"member": "CF₄", "note": "Its own record lists a doubt.", "r²SCAN+rVV10": 1.69, "HSE06-D3(BJ)": 1.9, "rev-vdW-DF2": 1.61, "RPBE": 1.73}, {"member": "CHF₃", "note": "Its own record lists a doubt. At its highest saddle the molecule is also losing an H, so that isn't the saddle of the named bond's plain splitting. Its path leads to CF₂ (near the surface, with no covalent bond to it) + F (on 1 Al) + H (on 1 O), in a form 1.79 eV above the lowest product found in r²SCAN+rVV10. The barrier to that one wasn't calculated.", "r²SCAN+rVV10": 0.61, "HSE06-D3(BJ)": 0.69, "rev-vdW-DF2": 0.56, "RPBE": 0.54, "ωB97M-V": 0.73}, {"member": "CH₃Cl", "r²SCAN+rVV10": 1.12, "HSE06-D3(BJ)": 1.27, "rev-vdW-DF2": 1.08, "RPBE": 1.26, "ωB97M-V": 1.32}, {"member": "CH₃F", "r²SCAN+rVV10": 1.19, "HSE06-D3(BJ)": 1.34, "rev-vdW-DF2": 1.09, "RPBE": 1.21, "ωB97M-V": 1.37}, {"member": "Cl₂", "r²SCAN+rVV10": 0.4, "HSE06-D3(BJ)": 0.4, "rev-vdW-DF2": 0.41, "RPBE": 0.61, "ωB97M-V": 0.43}, {"member": "NF₃", "note": "Its own record lists a doubt.", "r²SCAN+rVV10": 0.35, "HSE06-D3(BJ)": 0.45, "rev-vdW-DF2": 0.3, "RPBE": 0.25}, {"member": "SF₆", "note": "Its own record lists a doubt. Its saddle is very loose, or another motion's.", "r²SCAN+rVV10": 0.96, "HSE06-D3(BJ)": 1.64, "rev-vdW-DF2": 0.45, "RPBE": 0.18}], "agreement": {"margin": 0.03, "all methods but RPBE": {"on_each_member's_sign": {"agree": 8, "disagree": 0}, "on_each_pair's_order": {"agree": 21, "disagree": 5, "too_close_to_tell": 2}}, "all methods": {"on_each_member's_sign": {"agree": 8, "disagree": 0}, "on_each_pair's_order": {"agree": 17, "disagree": 10, "too_close_to_tell": 1}}, "HSE06-D3(BJ) against r²SCAN+rVV10": {"on_each_member's_sign": {"agree": 8, "disagree": 0}, "on_each_pair's_order": {"agree": 23, "disagree": 4, "too_close_to_tell": 1}, "mean_difference": 0.188, "mean_absolute_difference_as_percent_of_the_mean_size": 22.6, "mean_absolute_difference_in_changes_between_members_as_percent_of_their_mean_size": 34.4}, "rev-vdW-DF2 against r²SCAN+rVV10": {"on_each_member's_sign": {"agree": 8, "disagree": 0}, "on_each_pair's_order": {"agree": 25, "disagree": 1, "too_close_to_tell": 2}, "mean_difference": -0.1, "mean_absolute_difference_as_percent_of_the_mean_size": 12.9, "mean_absolute_difference_in_changes_between_members_as_percent_of_their_mean_size": 27.0}, "ωB97M-V against r²SCAN+rVV10": {"on_each_member's_sign": {"agree": 4, "disagree": 0}, "on_each_pair's_order": {"agree": 6, "disagree": 0}, "mean_difference": 0.133, "mean_absolute_difference_as_percent_of_the_mean_size": 16.0, "mean_absolute_difference_in_changes_between_members_as_percent_of_their_mean_size": 19.8}, "RPBE against r²SCAN+rVV10": {"on_each_member's_sign": {"agree": 8, "disagree": 0}, "on_each_pair's_order": {"agree": 21, "disagree": 6, "too_close_to_tell": 1}, "mean_difference": -0.0563, "mean_absolute_difference_as_percent_of_the_mean_size": 21.8, "mean_absolute_difference_in_changes_between_members_as_percent_of_their_mean_size": 53.2}}}, {"quantity": "the largest rise on the whole way from the reactants to the products, any desorption included, in eV", "methods_and_checks": ["Plane-wave PAW DFT on slabs in the DFT code, with no zero-point terms. A learned potential proposed the structures, r²SCAN+rVV10 converged them, and any other method is a single point on those. This sort of step hasn't been checked against measurements. Where 17 saddles from the same search were set against experiments, mostly for small molecules on silicon and metals, r²SCAN+rVV10's energy from the gas was off by 0.38 eV on average (70% of their mean size), and too low in 16. RPBE has no dispersion term, so can put a state that dispersion binds, as it does a large adsorbed molecule, far too high. The methods' agreement is therefore also counted without it."], "members": [{"member": "CCl₄", "note": "Its path leads to CCl₃ (near the surface, with no covalent bond to it) + Cl (on 1 Al), in a form 2.31 eV above the lowest product found in r²SCAN+rVV10 (one with other fragments). The barrier to that one wasn't calculated.", "r²SCAN+rVV10": 0.33, "HSE06-D3(BJ)": 0.46, "rev-vdW-DF2": 0.35, "RPBE": 0.53}, {"member": "CF₄", "note": "Its own record lists a doubt.", "r²SCAN+rVV10": 1.69, "HSE06-D3(BJ)": 1.9, "rev-vdW-DF2": 1.61, "RPBE": 1.86}, {"member": "CHF₃", "note": "Its own record lists a doubt. At its highest saddle the molecule is also losing an H, so that isn't the saddle of the named bond's plain splitting. Its path leads to CF₂ (near the surface, with no covalent bond to it) + F (on 1 Al) + H (on 1 O), in a form 1.79 eV above the lowest product found in r²SCAN+rVV10. The barrier to that one wasn't calculated.", "r²SCAN+rVV10": 0.61, "HSE06-D3(BJ)": 0.69, "rev-vdW-DF2": 0.56, "RPBE": 0.54, "ωB97M-V": 0.73}, {"member": "CH₃Cl", "r²SCAN+rVV10": 1.12, "HSE06-D3(BJ)": 1.27, "rev-vdW-DF2": 1.08, "RPBE": 1.26, "ωB97M-V": 1.32}, {"member": "CH₃F", "r²SCAN+rVV10": 1.19, "HSE06-D3(BJ)": 1.34, "rev-vdW-DF2": 1.09, "RPBE": 1.21, "ωB97M-V": 1.37}, {"member": "Cl₂", "r²SCAN+rVV10": 0.4, "HSE06-D3(BJ)": 0.4, "rev-vdW-DF2": 0.41, "RPBE": 0.61, "ωB97M-V": 0.43}, {"member": "NF₃", "note": "Its own record lists a doubt.", "r²SCAN+rVV10": 0.35, "HSE06-D3(BJ)": 0.45, "rev-vdW-DF2": 0.3, "RPBE": 0.25}, {"member": "SF₆", "note": "Its own record lists a doubt. Its saddle is very loose, or another motion's.", "r²SCAN+rVV10": 0.96, "HSE06-D3(BJ)": 1.64, "rev-vdW-DF2": 0.45, "RPBE": 0.35}], "agreement": {"margin": 0.03, "all methods but RPBE": {"on_each_member's_sign": {"agree": 8, "disagree": 0}, "on_each_pair's_order": {"agree": 21, "disagree": 5, "too_close_to_tell": 2}}, "all methods": {"on_each_member's_sign": {"agree": 8, "disagree": 0}, "on_each_pair's_order": {"agree": 17, "disagree": 9, "too_close_to_tell": 2}}, "HSE06-D3(BJ) against r²SCAN+rVV10": {"on_each_member's_sign": {"agree": 8, "disagree": 0}, "on_each_pair's_order": {"agree": 23, "disagree": 4, "too_close_to_tell": 1}, "mean_difference": 0.188, "mean_absolute_difference_as_percent_of_the_mean_size": 22.6, "mean_absolute_difference_in_changes_between_members_as_percent_of_their_mean_size": 34.4}, "rev-vdW-DF2 against r²SCAN+rVV10": {"on_each_member's_sign": {"agree": 8, "disagree": 0}, "on_each_pair's_order": {"agree": 25, "disagree": 1, "too_close_to_tell": 2}, "mean_difference": -0.1, "mean_absolute_difference_as_percent_of_the_mean_size": 12.9, "mean_absolute_difference_in_changes_between_members_as_percent_of_their_mean_size": 27.0}, "ωB97M-V against r²SCAN+rVV10": {"on_each_member's_sign": {"agree": 4, "disagree": 0}, "on_each_pair's_order": {"agree": 6, "disagree": 0}, "mean_difference": 0.133, "mean_absolute_difference_as_percent_of_the_mean_size": 16.0, "mean_absolute_difference_in_changes_between_members_as_percent_of_their_mean_size": 19.8}, "RPBE against r²SCAN+rVV10": {"on_each_member's_sign": {"agree": 8, "disagree": 0}, "on_each_pair's_order": {"agree": 21, "disagree": 5, "too_close_to_tell": 2}, "mean_difference": -0.005, "mean_absolute_difference_as_percent_of_the_mean_size": 22.9, "mean_absolute_difference_in_changes_between_members_as_percent_of_their_mean_size": 49.8}}}, {"quantity": "the saddle's energy from the gas, in eV", "methods_and_checks": ["Plane-wave PAW DFT on slabs in the DFT code, with no zero-point terms. A learned potential proposed the structures, r²SCAN+rVV10 converged them, and any other method is a single point on those. This sort of step hasn't been checked against measurements. Where 17 saddles from the same search were set against experiments, mostly for small molecules on silicon and metals, r²SCAN+rVV10's energy from the gas was off by 0.38 eV on average (70% of their mean size), and too low in 16. RPBE has no dispersion term, so can put a state that dispersion binds, as it does a large adsorbed molecule, far too high. The methods' agreement is therefore also counted without it."], "members": [{"member": "CCl₄", "note": "Its path leads to CCl₃ (near the surface, with no covalent bond to it) + Cl (on 1 Al), in a form 2.31 eV above the lowest product found in r²SCAN+rVV10 (one with other fragments). The barrier to that one wasn't calculated.", "r²SCAN+rVV10": -0.41, "HSE06-D3(BJ)": -0.38, "rev-vdW-DF2": -0.27, "RPBE": 0.53}, {"member": "CF₄", "note": "Its own record lists a doubt.", "r²SCAN+rVV10": 1.23, "HSE06-D3(BJ)": 1.56, "rev-vdW-DF2": 1.3, "RPBE": 1.86}, {"member": "CHF₃", "note": "Its own record lists a doubt. At its highest saddle the molecule is also losing an H, so that isn't the saddle of the named bond's plain splitting. Its path leads to CF₂ (near the surface, with no covalent bond to it) + F (on 1 Al) + H (on 1 O), in a form 1.79 eV above the lowest product found in r²SCAN+rVV10. The barrier to that one wasn't calculated.", "r²SCAN+rVV10": -0.23, "HSE06-D3(BJ)": -0.05, "rev-vdW-DF2": -0.13, "RPBE": 0.36, "ωB97M-V": -0.08}, {"member": "CH₃Cl", "r²SCAN+rVV10": 0.16, "HSE06-D3(BJ)": 0.27, "rev-vdW-DF2": 0.24, "RPBE": 0.91, "ωB97M-V": 0.39}, {"member": "CH₃F", "r²SCAN+rVV10": 0.12, "HSE06-D3(BJ)": 0.35, "rev-vdW-DF2": 0.19, "RPBE": 0.76, "ωB97M-V": 0.33}, {"member": "Cl₂", "r²SCAN+rVV10": -0.27, "HSE06-D3(BJ)": -0.16, "rev-vdW-DF2": -0.23, "RPBE": 0.37, "ωB97M-V": 0.06}, {"member": "NF₃", "note": "Its own record lists a doubt.", "r²SCAN+rVV10": -0.25, "HSE06-D3(BJ)": -0.11, "rev-vdW-DF2": -0.16, "RPBE": 0.2}, {"member": "SF₆", "note": "Its own record lists a doubt. Its saddle is very loose, or another motion's.", "r²SCAN+rVV10": 0.5, "HSE06-D3(BJ)": 1.22, "rev-vdW-DF2": 0.13, "RPBE": 0.35}], "agreement": {"margin": 0.03, "all methods but RPBE": {"on_each_member's_sign": {"agree": 7, "disagree": 1}, "on_each_pair's_order": {"agree": 22, "disagree": 4, "too_close_to_tell": 2}}, "all methods": {"on_each_member's_sign": {"agree": 4, "disagree": 4}, "on_each_pair's_order": {"agree": 16, "disagree": 9, "too_close_to_tell": 3}}, "HSE06-D3(BJ) against r²SCAN+rVV10": {"on_each_member's_sign": {"agree": 8, "disagree": 0}, "on_each_pair's_order": {"agree": 25, "disagree": 1, "too_close_to_tell": 2}, "mean_difference": 0.231, "mean_absolute_difference_as_percent_of_the_mean_size": 58.4, "mean_absolute_difference_in_changes_between_members_as_percent_of_their_mean_size": 37.4}, "rev-vdW-DF2 against r²SCAN+rVV10": {"on_each_member's_sign": {"agree": 8, "disagree": 0}, "on_each_pair's_order": {"agree": 24, "disagree": 2, "too_close_to_tell": 2}, "mean_difference": 0.0275, "mean_absolute_difference_as_percent_of_the_mean_size": 30.3, "mean_absolute_difference_in_changes_between_members_as_percent_of_their_mean_size": 23.3}, "ωB97M-V against r²SCAN+rVV10": {"on_each_member's_sign": {"agree": 3, "disagree": 1}, "on_each_pair's_order": {"agree": 5, "disagree": 1}, "mean_difference": 0.23, "mean_absolute_difference_as_percent_of_the_mean_size": 117.9, "mean_absolute_difference_in_changes_between_members_as_percent_of_their_mean_size": 34.1}, "RPBE against r²SCAN+rVV10": {"on_each_member's_sign": {"agree": 4, "disagree": 4}, "on_each_pair's_order": {"agree": 17, "disagree": 6, "too_close_to_tell": 5}, "mean_difference": 0.561, "mean_absolute_difference_as_percent_of_the_mean_size": 151.1, "mean_absolute_difference_in_changes_between_members_as_percent_of_their_mean_size": 54.9}}}, {"quantity": "the adsorption energy, in eV", "methods_and_checks": ["Plane-wave PAW DFT on slabs in the DFT code, with no zero-point terms. A learned potential proposed the structures, r²SCAN+rVV10 converged them, and any other method is a single point on those. This sort of step hasn't been checked against measurements. Where 17 saddles from the same search were set against experiments, mostly for small molecules on silicon and metals, r²SCAN+rVV10's energy from the gas was off by 0.38 eV on average (70% of their mean size), and too low in 16. RPBE has no dispersion term, so can put a state that dispersion binds, as it does a large adsorbed molecule, far too high. The methods' agreement is therefore also counted without it."], "members": [{"member": "CCl₄", "r²SCAN+rVV10": -0.74, "HSE06-D3(BJ)": -0.84, "rev-vdW-DF2": -0.63, "RPBE": 0.12}, {"member": "CF₄", "note": "Its own record lists a doubt.", "r²SCAN+rVV10": -0.45, "HSE06-D3(BJ)": -0.34, "rev-vdW-DF2": -0.31, "RPBE": 0.12}, {"member": "CHF₃", "note": "Its own record lists a doubt. At its highest saddle the molecule is also losing an H, so that isn't the saddle of the named bond's plain splitting.", "r²SCAN+rVV10": -0.84, "HSE06-D3(BJ)": -0.73, "rev-vdW-DF2": -0.68, "RPBE": -0.18, "ωB97M-V": -0.81}, {"member": "CH₃Cl", "r²SCAN+rVV10": -0.96, "HSE06-D3(BJ)": -1.0, "rev-vdW-DF2": -0.84, "RPBE": -0.34, "ωB97M-V": -0.93}, {"member": "CH₃F", "r²SCAN+rVV10": -1.06, "HSE06-D3(BJ)": -0.99, "rev-vdW-DF2": -0.9, "RPBE": -0.45, "ωB97M-V": -1.04}, {"member": "Cl₂", "r²SCAN+rVV10": -0.67, "HSE06-D3(BJ)": -0.57, "rev-vdW-DF2": -0.64, "RPBE": -0.23, "ωB97M-V": -0.37}, {"member": "NF₃", "note": "Its own record lists a doubt.", "r²SCAN+rVV10": -0.6, "HSE06-D3(BJ)": -0.56, "rev-vdW-DF2": -0.46, "RPBE": -0.05}, {"member": "SF₆", "note": "Its own record lists a doubt.", "r²SCAN+rVV10": -0.46, "HSE06-D3(BJ)": -0.42, "rev-vdW-DF2": -0.31, "RPBE": 0.17}], "agreement": {"margin": 0.03, "all methods but RPBE": {"on_each_member's_sign": {"agree": 8, "disagree": 0}, "on_each_pair's_order": {"agree": 23, "disagree": 1, "too_close_to_tell": 4}}, "all methods": {"on_each_member's_sign": {"agree": 5, "disagree": 3}, "on_each_pair's_order": {"agree": 20, "disagree": 5, "too_close_to_tell": 3}}, "HSE06-D3(BJ) against r²SCAN+rVV10": {"on_each_member's_sign": {"agree": 8, "disagree": 0}, "on_each_pair's_order": {"agree": 24, "disagree": 1, "too_close_to_tell": 3}, "mean_difference": 0.0413, "mean_absolute_difference_as_percent_of_the_mean_size": 10.6, "mean_absolute_difference_in_changes_between_members_as_percent_of_their_mean_size": 32.1}, "rev-vdW-DF2 against r²SCAN+rVV10": {"on_each_member's_sign": {"agree": 8, "disagree": 0}, "on_each_pair's_order": {"agree": 26, "disagree": 0, "too_close_to_tell": 2}, "mean_difference": 0.126, "mean_absolute_difference_as_percent_of_the_mean_size": 17.5, "mean_absolute_difference_in_changes_between_members_as_percent_of_their_mean_size": 16.5}, "ωB97M-V against r²SCAN+rVV10": {"on_each_member's_sign": {"agree": 4, "disagree": 0}, "on_each_pair's_order": {"agree": 6, "disagree": 0}, "mean_difference": 0.095, "mean_absolute_difference_as_percent_of_the_mean_size": 10.8, "mean_absolute_difference_in_changes_between_members_as_percent_of_their_mean_size": 65.1}, "RPBE against r²SCAN+rVV10": {"on_each_member's_sign": {"agree": 5, "disagree": 3}, "on_each_pair's_order": {"agree": 23, "disagree": 3, "too_close_to_tell": 2}, "mean_difference": 0.617, "mean_absolute_difference_as_percent_of_the_mean_size": 85.5, "mean_absolute_difference_in_changes_between_members_as_percent_of_their_mean_size": 48.7}}}, {"quantity": "the reaction energy, in eV", "methods_and_checks": ["Plane-wave PAW DFT on slabs in the DFT code, with no zero-point terms. A learned potential proposed the structures, r²SCAN+rVV10 converged them, and any other method is a single point on those. This sort of step hasn't been checked against measurements. Where 17 saddles from the same search were set against experiments, mostly for small molecules on silicon and metals, r²SCAN+rVV10's energy from the gas was off by 0.38 eV on average (70% of their mean size), and too low in 16. RPBE has no dispersion term, so can put a state that dispersion binds, as it does a large adsorbed molecule, far too high. The methods' agreement is therefore also counted without it. A member's note names its product. In a plain one just one of the gas's bonds has parted, no halogen has taken the site of one of the surface's anions, and no two of those have bonded. A product that has reacted further can lie far lower, and so doesn't compare with plain ones."], "members": [{"member": "CCl₄", "note": "The value isn't for a plain product, since two of the gas's bonds have parted. Its path ends as CCl₃ (near the surface, with no covalent bond to it) + Cl (on 1 Al), where the CCl₃ is held as a cation, with a Bader charge of +0.8. It's to the lowest product found, which has other fragments than the path's end. The path's own is -0.42 eV in r²SCAN+rVV10. The lowest product also has O82–Al138, O89–Al138 and O97–Al138 formed, and Al104–O125 parted, which its energy includes. The lowest product found in which two of the gas's bonds have parted is CCl₂ (on 1 O) + 2 Cl (each on 1 Al). The lowest product found with just one bond parted gives -1.11 eV in r²SCAN+rVV10, but has a poor site or pose, and from a better one its fragments parted further as DFT relaxed them.", "r²SCAN+rVV10": -2.73, "HSE06-D3(BJ)": -2.82, "rev-vdW-DF2": -2.43, "RPBE": -1.8}, {"member": "CF₄", "note": "Its own record lists a doubt. Its path ends as CF₂ (on 1 O) + 2 F (each on 1 Al), with the surface's O118–Al134 formed, and O113–Al134 parted. That has reacted further, for -2.52 eV in r²SCAN+rVV10, and the value is to the lowest product found that hasn't. The lowest product also has O79–Al135, O86–Al135 and O94–Al135 formed, which its energy includes. The lowest product found with no other bond of the gas parted and the slab much as it was is CF₃ (on 1 Al and 1 O) + F (on 1 Al). DFT also met a lower product, in which the slab has rebuilt, with its atoms moving by up to 3.8 Å, for a reaction energy of -1.92 eV in r²SCAN+rVV10.", "r²SCAN+rVV10": -1.73, "HSE06-D3(BJ)": -1.56, "rev-vdW-DF2": -1.52, "RPBE": -0.85}, {"member": "CHF₃", "note": "Its own record lists a doubt. At its highest saddle the molecule is also losing an H, so that isn't the saddle of the named bond's plain splitting. Its path ends as CF₂ (near the surface, with no covalent bond to it) + F (on 1 Al) + H (on 1 O). It's to the lowest product found, which is at another bond or site than the path. The path's own is -0.26 eV in r²SCAN+rVV10. The lowest product also has O89–Al138 and O97–Al138 formed, which its energy includes. The lowest product found with no other bond of the gas parted is CHF₂ (on 1 Al and 1 O) + F (on 1 Al). At another site the product's fragments didn't hold, but parted further as DFT relaxed them, for a reaction energy of -3.21 eV in r²SCAN+rVV10.", "r²SCAN+rVV10": -2.05, "HSE06-D3(BJ)": -1.9, "rev-vdW-DF2": -1.84, "RPBE": -1.17, "ωB97M-V": -2.0}, {"member": "CH₃Cl", "note": "Its path ends as CH₃ (on 1 O) + Cl (on 1 Al), with the surface's O83–Al139 and O98–Al139 formed.", "r²SCAN+rVV10": -1.88, "HSE06-D3(BJ)": -1.93, "rev-vdW-DF2": -1.67, "RPBE": -1.02, "ωB97M-V": -1.87}, {"member": "CH₃F", "note": "Its path ends as CH₃ (on 1 O) + F (on 1 Al). It's to the lowest product found, which is at another bond or site than the path. The path's own is -1.93 eV in r²SCAN+rVV10. The lowest product also has O83–Al139 and O98–Al139 formed, which its energy includes. The lowest product found with no other bond of the gas parted is another form of CH₃ (on 1 O) + F (on 1 Al).", "r²SCAN+rVV10": -2.35, "HSE06-D3(BJ)": -2.31, "rev-vdW-DF2": -2.15, "RPBE": -1.56, "ωB97M-V": -2.3}, {"member": "Cl₂", "note": "Its path ends as Cl (on 1 Al) + Cl (on 1 O), with the surface's O83–Al139 formed. It's to the lowest product found, which is at another bond or site than the path. The path's own is -0.96 eV in r²SCAN+rVV10. r²SCAN+rVV10 chose that product, and in HSE06-D3(BJ) the record's other one is lower. The lowest product found is 2 Cl (each on 1 Al). The product's fragments have taken electrons from the slab's valence band, which all but closes its gap. Semilocal DFT tends to spread such holes out, and so probably puts this product too low.", "r²SCAN+rVV10": -1.08, "HSE06-D3(BJ)": 0.25, "rev-vdW-DF2": -1.26, "RPBE": -1.07}, {"member": "NF₃", "note": "Its own record lists a doubt. Its path ends as F (on 1 Al) + NF₂ (on 1 O), with the surface's O88–Al137 and O96–Al137 formed. It's to the lowest product found, which is at another bond or site than the path. The path's own is -2.00 eV in r²SCAN+rVV10. The lowest product also has O118–Al134 formed, and O113–Al134 parted, which its energy includes. The lowest product found with no other bond of the gas parted is F (on 1 Al) + NF₂ (on 1 Al and 1 O).", "r²SCAN+rVV10": -2.29, "HSE06-D3(BJ)": -2.06, "rev-vdW-DF2": -2.15, "RPBE": -1.5}, {"member": "SF₆", "note": "Its own record lists a doubt. Its path ends as 3 F (each on 1 Al) + SF₃ (near the surface, with no covalent bond to it), where the SF₃ is held as a cation, with a Bader charge of +0.8. That has reacted further, for -2.62 eV in r²SCAN+rVV10, and the value is to the lowest product found that hasn't. The lowest product also has O88–Al137 formed, and Al100–O128 parted, which its energy includes. The lowest product found with no other bond of the gas parted, no halogen in an anion's site and no new bond between anions is F (on 1 Al) + SF₅ (on 1 Al and 1 O). DFT also met a lower product, in which F142 has taken O118's site, for a reaction energy of -2.47 eV in r²SCAN+rVV10.", "r²SCAN+rVV10": -1.33, "HSE06-D3(BJ)": -1.19, "rev-vdW-DF2": -1.21, "RPBE": -0.48}], "agreement": {"margin": 0.03, "all methods but RPBE": {"on_each_member's_sign": {"agree": 7, "disagree": 1}, "on_each_pair's_order": {"agree": 25, "disagree": 1, "too_close_to_tell": 2}}, "all methods": {"on_each_member's_sign": {"agree": 7, "disagree": 1}, "on_each_pair's_order": {"agree": 23, "disagree": 3, "too_close_to_tell": 2}}, "HSE06-D3(BJ) against r²SCAN+rVV10": {"on_each_member's_sign": {"agree": 7, "disagree": 1}, "on_each_pair's_order": {"agree": 27, "disagree": 0, "too_close_to_tell": 1}, "mean_difference": 0.24, "mean_absolute_difference_as_percent_of_the_mean_size": 14.2, "mean_absolute_difference_in_changes_between_members_as_percent_of_their_mean_size": 63.5}, "rev-vdW-DF2 against r²SCAN+rVV10": {"on_each_member's_sign": {"agree": 8, "disagree": 0}, "on_each_pair's_order": {"agree": 26, "disagree": 1, "too_close_to_tell": 1}, "mean_difference": 0.151, "mean_absolute_difference_as_percent_of_the_mean_size": 10.2, "mean_absolute_difference_in_changes_between_members_as_percent_of_their_mean_size": 21.8}, "ωB97M-V against r²SCAN+rVV10": {"on_each_member's_sign": {"agree": 3, "disagree": 0}, "on_each_pair's_order": {"agree": 3, "disagree": 0}, "mean_difference": 0.0367, "mean_absolute_difference_as_percent_of_the_mean_size": 1.8, "mean_absolute_difference_in_changes_between_members_as_percent_of_their_mean_size": 8.5}, "RPBE against r²SCAN+rVV10": {"on_each_member's_sign": {"agree": 8, "disagree": 0}, "on_each_pair's_order": {"agree": 25, "disagree": 3}, "mean_difference": 0.749, "mean_absolute_difference_as_percent_of_the_mean_size": 38.8, "mean_absolute_difference_in_changes_between_members_as_percent_of_their_mean_size": 38.8}}}]}